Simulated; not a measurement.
{"formula": "AsS2", "space_group": "P2_1", "property": "second-order optical susceptibility", "method": {"name": "r²SCAN perturbation theory to third order, for the electrons at low frequency with the ions held, on the structure from r²SCAN+rVV10", "program": "Our DFT code, with our own scripts for the figures over directions", "known_error": "In our tests on CdTe, ZnGeP₂, GaAs and ZnO, whose gaps in r²SCAN are under 1.5 eV, the largest entries were 1.2, 1.2, 1.35 and 3.2 times those measured with infrared light (ZnO's by Zu et al., arXiv:2304.14532), and a smaller entry was far rougher."}, "notes": ["The response has local fields but no excitons, and keeps r²SCAN's own gap, which is about 1.5 eV on its k-mesh, though a mesh can miss the band edges.", "d is half of χ⁽²⁾, in Voigt's notation with x along a, y along b and z normal to both. Symmetry, and Kleinman's at low frequency, gives the entries that aren't listed, and all change sign in the inverted crystal.", "A powder's d is Kurtz and Perry's root mean square over orientations, which ignores phase matching. The largest d is a size, without its sign.", "The remaining notes are on the crystal's structure and ground state.", "The gap in r²SCAN+rVV10 is typically 20 to 30% too narrow, by our tests."], "caution": "The crystal's structure or ground state is in some doubt; see the notes after the results.", "structure": {"cell": {"a": 7.154, "b": 10.007, "c": 7.923, "beta": 106.17}, "sites": [["As", "2a", 0.0354, 0, 0.3759], ["As", "2a", 0.1107, 0.5092, 0.1562], ["As", "2a", 0.2676, 0.2839, 0.9375], ["As", "2a", 0.4055, 0.2906, 0.4684], ["S", "2a", 0.051, 0.2848, 0.6595], ["S", "2a", 0.0532, 0.2877, 0.1117], ["S", "2a", 0.237, 0.9742, 0.6591], ["S", "2a", 0.2692, 0.0007, 0.2194], ["S", "2a", 0.3186, 0.5055, 0.9783], ["S", "2a", 0.3191, 0.5065, 0.4359], ["S", "2a", 0.3616, 0.7884, 0.6858], ["S", "2a", 0.3956, 0.8155, 0.2457]], "relaxed_in": "r²SCAN+rVV10", "starting_structure": "a calculated one from the Materials Project"}, "values": {"powder_d_pm_per_V": 15.5, "largest_d_with_pump_and_harmonic_polarised_alike_pm_per_V": 35.8, "light_polarised_for_that_d": "along b", "d_pm_per_V": {"d22": 35.8, "d16": 1.52, "d14": 1.38, "d23": -0.08}, "refractive_indices_for_light_polarised": {"along b": 2.587, "at θ = 89° from z and φ = 180° from x": 2.732, "at θ = 1° from z and φ = 0° from x": 2.842}, "miller_ratio_pm_per_V": 0.059}, "ground_state": {"method": "r²SCAN+rVV10", "program": "our DFT code", "energy_above_hull_meV_per_atom": 19, "magnetic_order": "none"}, "notes_on_the_results": {"notes": ["Miller's ratio is the powder's d over the cube of the mean linear susceptibility. The run bounds its own numerical error at 1.24 pm/V in an entry of d.", "The remaining notes are on the crystal's structure and ground state.", "Only estimates put some other structures of this formula higher, so one may still be lower. They rest partly on a stored DFT result in ABINIT's r²SCAN, shifted by a fit to the scale of our DFT code's r²SCAN+rVV10, and partly on a structure that a learned potential relaxed, and DFT didn't."]}, "run_times": {"this_property": ["Our DFT code, r²SCAN DFPT Raman tensors and χ⁽²⁾ with their ground state (24 atoms, 36 k-points, 384-point k-mesh for the field's response in a reduced basis): 43 min on 32 vCPUs (AMD EPYC)."]}}